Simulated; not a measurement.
{"formula": "Ni3P", "space_group": "I-4", "property": "plasma frequency and Fermi velocity", "method": {"name": "r²SCAN", "program": "The DFT code and BoltzTraP2 26.3.1", "known_error": "In our tests on 28 metals, its plasma frequencies missed the measured ones by 13% in the median and were mostly too high, most of all in the magnets Fe and FeSn, at 1.7 and 2.6 times the measured."}, "notes": ["BoltzTraP2 interpolated the bands from 168 irreducible k-points. The sums over the Fermi surface are at 300 K, without spin–orbit coupling. The plasma frequency is Drude's, unscreened. All electrons are taken to have one mean free path λ, which isn't calculated. Correlations that make electrons heavier are left out."], "values": {"plasma_frequency_eV": 2.61, "rms_fermi_velocity_1e5_m_per_s": 2.28, "resistivity_times_mean_free_path_1e-16_ohm_m2": 17.4, "lowest_plasma_frequency_eV": 2.04, "highest_plasma_frequency_eV": 3.49, "resistivity_times_mean_free_path_along_best_axis_1e-16_ohm_m2": 10.2, "resistivity_times_mean_free_path_along_worst_axis_1e-16_ohm_m2": 26.9}, "structure": {"cell": {"a": 8.866, "c": 4.328}, "sites": [["Ni", "8g", 0.0327, 0.1344, 0.2264], ["Ni", "8g", 0.0768, 0.6118, 0.0084], ["Ni", "8g", 0.1675, 0.7204, 0.4953], ["P", "8g", 0.0487, 0.2149, 0.7309]], "relaxed_in": "r²SCAN", "starting_structure": "a measured one from the Crystallography Open Database"}, "ground_state": {"method": "r²SCAN", "program": "dft", "energy_above_hull_meV_per_atom": 0, "magnetic_order": "none"}, "notes_on_the_results": {"notes": ["The plasma frequency is 2.04 eV in the ab plane and 3.49 along c, with a root mean square of 2.61.", "The resistivity times λ is 26.9 × 10⁻¹⁶ Ω m² in the ab plane and 10.2 along c, with a harmonic mean of 17.4."]}, "run_times": {"this_property": ["r²SCAN single point with band energies, 3 runs (16 atoms, 320 k-points): from 23 s (bands at 96 k-points) to 39 s (bands at 320 k-points) on 16 vCPUs (AMD EPYC), summing to 87 s.", "BoltzTraP2, band interpolation and Boltzmann transport, 2 runs (16 atoms, 8 bands): 4 s (168 irreducible k-points) and 5 s (96 irreducible k-points) on 4 vCPUs (Intel Xeon).", "Together these used 24 vCPU-minutes."]}}